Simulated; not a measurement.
{"property": "XPS core-level shifts at a defect", "host": "bulk 2H-MoS₂", "formula": "MoS2", "space_group": "P6_3/mmc", "defect": "Nb on a site of Mo next to O on a site of S", "symbol": "Nb_Mo–O_S(-1)", "charge": -1, "series": ["Core-level shifts of Nb in bulk 2H-MoS₂", "Core-level shifts of O in bulk 2H-MoS₂", "Core-level shifts of the host's atoms around a guest on a site of Mo next to O on a site of S in bulk 2H-MoS₂"], "method": "Every value is calculated by DFT, and not measured, in the plane-wave PAW program VASP 6.6.1. The cell has 120 sites, on the measured lattice (Physical Review B 65, 0921051, 2002), with one mean-value k-point, a cutoff of 410 eV and the PAW files Mo_sv, Nb_sv, O and S_GW. The start is the lowest state of this charge in an earlier search of many sites, shapes and spins, in r²SCAN and HSE06. Its relaxation is in the meta-GGA r²SCAN, as a closed shell. That state's bonds, charges and core levels are used to choose at most three atoms, within 5.5 Å of the defect. On that structure, r²SCAN, the screened hybrid HSE06 and the GGA PBEsol give each one's binding energy as the difference of two total energies (ΔSCF), without and with a whole core hole. Its electron leaves the cell, the valence electrons relax, and the atoms and the other core electrons are held. The hole has no spin, and there is no spin–orbit coupling. Such an energy holds a constant of the PAW file, so only its shift is given, from a reference in the same supercell. Our own code aligns each cell with the perfect one by its far atoms' core levels, and takes out the potential of a charged defect's images, as Kumagai and Oba's point charges (Phys. Rev. B 89, 195205) in the crystal's calculated static permittivity. Bader charges are from critic2, with the smooth valence density summed in the whole density's basins, so they can differ from all-electron ones. The warm-ups start from neutral atoms' density, which in a charged cell draws a harmless warning from VASP's mixer (BRMIX).", "definitions": "A positive shift is to a higher binding energy. It's that between two peaks of one sample, with one Fermi level, in the limit of few defects. A defect that moves the Fermi level also moves all the peaks together, which isn't counted. A charged defect's own potential is counted, with no screening by free carriers or by a nearby defect of the other sign. The initial-state part is from the Kohn–Sham core level in the ground state, and the screening part is the rest, which is negative where the electrons screen the hole better than at the reference. The final state is the one that an SCF with a closed shell reached, and there are no satellites, widths or intensities. Few atoms lie beside a dilute defect, so a shift doesn't show that its peak could be seen. A small v is a vacancy.", "lab_check": "This method missed its lab check, whose mark was a mean miss of 25%. On 36 shifts of a host's atom with one or two known bonds changed, r²SCAN's mean miss was 0.63 eV, or 56% of the measured shifts' mean size (59% in HSE06 and 52% in PBEsol). Of the 34 that were measured at 0.3 eV or more, it gave 33 the right sign and 1 almost no shift, but it gave the smaller shift of Si–H in silicon the wrong sign. All are lines of O, C, Si, Ge or As, so no metal's line was checked, and none was measured at a lone defect in a bulk crystal. They are of the same bond at a surface, at an interface or in a film, where its strain, screening and charge differ. Our shift was too large in 13 of the 14 where our defect was charged (mostly O–H), and too small in 15 of the 22 where it was neutral. On 6 shifts between two forms of a guest, mostly in heavily doped or implanted samples, r²SCAN's mean miss was 2.55 eV (89%), with every sign right. Most of that miss is from two shifts in SiO₂ between forms of opposite charge, which it made about 2.5 times too large.", "known_error": "In our tests in r²SCAN, a cell about twice as large moved 35 shifts at 16 charged defects by a mean 0.02 eV (1.5% of their mean size) and at most 0.08, and 12 shifts at 6 neutral ones by a mean 0.04 eV (6%) and at most 0.15, at a deep defect in silicon. A cutoff of 600 eV with harder PAW files for the light elements moved 20 shifts by a mean 0.01 eV (0.7%). Like atoms' core levels in the perfect cells differ by up to 0.04 eV, and mostly by under 0.01, so a shift of under 0.1 eV means little. Searching 61 defects again, with three times the random moves, found a lower state at 7 of their 183 stable charges (4%).", "notes": ["In our test on one pair of gas molecules, the frozen core of this PAW file for Mo made the Mo 3d shift 7% larger than all-electron ΔSCF's in PySCF."], "lines": [{"line": "Nb 3d", "atom": "Nb1", "which": "the defect's own Nb", "neighbours_in_r²SCAN": "1 O at 2.08 Å and 5 S at 2.44 to 2.45 Å", "Bader_charge_in_r²SCAN_e": 1.75, "against": "the line of Nb_Mo(-1) in the same crystal", "shift_eV": {"r²SCAN": 0.24, "HSE06": 0.26, "PBEsol": 0.22}, "agreement_between_methods": "The three methods agree on the sign. They span 0.04 eV, or 17% of their mean size.", "parts_in_r²SCAN_eV": {"initial_state": 0.22, "screening": 0.02}, "alignment_and_images_included_in_r²SCAN_eV": -0.06, "reference_sites_in_r²SCAN": [{"neighbours": "6 S at 2.44 Å", "Bader_charge_e": 1.63}]}, {"line": "O 1s", "atom": "O2", "which": "the defect's own O", "neighbours_in_r²SCAN": "2 Mo at 2.07 Å and 1 Nb at 2.08 Å", "Bader_charge_in_r²SCAN_e": -1.08, "against": "the line of O_S(0) in the same crystal", "shift_eV": {"r²SCAN": -0.59, "HSE06": -0.6, "PBEsol": -0.58}, "agreement_between_methods": "The three methods agree on the sign. They span 0.02 eV, or 3% of their mean size.", "parts_in_r²SCAN_eV": {"initial_state": -0.67, "screening": 0.08}, "alignment_and_images_included_in_r²SCAN_eV": -0.25, "reference_sites_in_r²SCAN": [{"neighbours": "3 Mo at 2.06 to 2.07 Å", "Bader_charge_e": -1.03}]}, {"line": "Mo 3d", "atom": "Mo3", "which": "the Mo whose bonds the defect changes most, or one of several such, which is on or near a site of its own, 2.1 Å from the nearest part of the defect", "neighbours_in_r²SCAN": "1 O at 2.07 Å and 5 S at 2.39 to 2.41 Å", "Bader_charge_in_r²SCAN_e": 1.37, "against": "the line of Mo in the perfect crystal", "shift_eV": {"r²SCAN": -0.27, "HSE06": -0.27, "PBEsol": -0.25}, "agreement_between_methods": "The three methods agree on the sign. They span 0.02 eV, or 8% of their mean size.", "parts_in_r²SCAN_eV": {"initial_state": -0.26, "screening": -0.01}, "alignment_and_images_included_in_r²SCAN_eV": -0.31, "reference_sites_in_r²SCAN": [{"neighbours": "6 S at 2.40 Å", "Bader_charge_e": 1.26}]}], "structure_in_r²SCAN": {"shape": "One Nb lies on a 6-fold site of Mo, with 1 O at 2.08 Å, 5 S at 2.44 to 2.45 Å and 2 Mo at 3.05 Å. One O lies 0.51 Å from a 3-fold site of S, with 2 Mo at 2.07 Å and 1 Nb at 2.08 Å. Those two atoms are 2.08 Å apart.", "largest_force_eV_per_Å": 0.02, "triplet_above_the_closed_shell_at_this_structure_and_k_point_eV": 1.2, "nearest_and_most_shifted_atoms": {"columns": "atom, x, y and z (Å from the defect's middle), Bader charge (e), and initial-state shift (eV; Mo 3d, Nb 3d, O 1s and S 2p) from its own site in the perfect crystal, or for one of the defect's own atoms from its reference", "rows": ["Nb1 0.000 -0.891 -0.534 +1.75 +0.22", "O2 0.000 0.891 0.534 -1.08 -0.67", "Mo3 1.526 1.755 -0.557 +1.37 -0.26", "Mo4 -1.526 1.755 -0.558 +1.36 -0.26", "S5 -1.596 -1.901 -2.080 -0.71 -0.69", "S6 1.597 -1.902 -2.079 -0.71 -0.69", "S7 -1.589 -1.864 1.058 -0.72 -0.74", "S8 1.588 -1.864 1.058 -0.72 -0.74", "S9 0.000 0.893 -2.216 -0.69 -0.75", "S10 1.558 3.558 1.036 -0.64 -0.39", "S11 -1.558 3.558 1.035 -0.64 -0.39", "S12 -3.109 0.862 1.028 -0.65 -0.43", "S13 3.109 0.863 1.029 -0.65 -0.43", "Mo14 -3.172 -0.966 -0.516 +1.23 -0.48", "Mo15 3.172 -0.966 -0.516 +1.23 -0.48", "Mo16 -1.585 -3.722 -0.502 +1.24 -0.48", "Mo17 1.585 -3.722 -0.501 +1.24 -0.48"]}, "references": {"Nb_Mo(-1)": "One Nb lies on a 6-fold site of Mo, with 6 S at 2.44 Å.", "O_S(0)": "One O lies 0.50 Å from a 3-fold site of S, with 3 Mo at 2.06 to 2.07 Å."}, "primitive_cell_Å": ["3.1690 0.0000 0.0000", "-1.5845 2.7444 0.0000", "0.0000 0.0000 12.3240"], "supercell_matrix": [[4, 0, 0], [0, -1, -1], [3, 5, 0]], "nearest_image_Å": 12.7}, "run_times": ["r²SCAN relaxation in VASP, with core levels and a triplet's single point, 3 runs (120 atoms): 578 to 874 s each on 16 vCPUs (AMD EPYC).", "r²SCAN relaxation of the perfect cell in VASP, with core levels (120 atoms): 295 s on 16 vCPUs (AMD EPYC).", "r²SCAN single point in VASP, and its Bader charges in critic2, 4 runs (120 atoms): 214 to 639 s each on 16 vCPUs (AMD EPYC).", "r²SCAN single points without a core hole and with each, in VASP, from a semilocal warm-up, 5 runs (120 atoms): 505 to 1,694 s each on 16 vCPUs (AMD EPYC, Intel Xeon).", "HSE06 single point without a core hole, in VASP, from a semilocal warm-up, 4 runs (120 atoms): 1,136 to 1,412 s each on 16 vCPUs (AMD EPYC, Intel Xeon).", "HSE06 single point with a core hole, in VASP, from a semilocal warm-up, 7 runs (120 atoms): 1,043 to 2,239 s each on 16 vCPUs (AMD EPYC, Intel Xeon).", "PBEsol single points without a core hole and with each, in VASP, from a semilocal warm-up, 5 runs (120 atoms): 191 to 792 s each on 16 vCPUs (AMD EPYC, Intel Xeon).", "PBEsol single point without a core hole, in VASP, from a semilocal warm-up (120 atoms): 118 s on 16 vCPUs (AMD EPYC)."]}